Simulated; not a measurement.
{"formula": "Sr4Ti4O11", "space_group": "Amm2", "property": "surface energy and work function", "of": {"face": "(0 1 1)", "terminations": ["half a plane of O, with Sr2Ti2O2 at 1.35 Å beneath it as cut", "half a plane of O, with O at 0.12 Å and Sr2Ti2O2 at 1.34 Å beneath it as cut"]}, "method": {"name": "r²SCAN on a slab", "program": "dft", "known_error": "In our r²SCAN tests on four faces of Fe and Ni, work functions were 0.25 to 1.0 eV too low, and Fe's mean surface energy matched measurement; other magnets' are untested."}, "notes": ["The slab was started in the crystal's magnetic order, and no other was tried at the face.", "The surface stress is rough: in our test on one face of a metal, it went from 0.8 to 1.9 N/m with the mesh and the thickness.", "The cut leaves half of one plane on each side, and a face that ends in a whole plane can have very different values.", "The cut breaks 23.0 Sr–O (2.71 to 2.98 Å) and 6.9 Ti–O (1.94 to 2.02 Å) bonds per nm², for the two new faces together.", "The slab's two sides differ, so its energy and stress are their means, and any pair of numbers is in the order of the terminations.", "The slab's atoms weren't shaken in DFT, so any distortion that orders the orbitals at the face may have been missed. In our tests with a U on six faces whose ions have a choice of orbitals, shaking lowered two surface energies, by 12 and 23%.", "The slab is bare and stoichiometric. A learned potential (PET-OMat) chose its cut and starting positions, from which r²SCAN relaxed it, with its middle held. A reconstruction may have been missed, and no other thickness was tried.", "The remaining notes are on the crystal's structure and ground state.", "Without a U, r²SCAN can turn an insulating oxide or halide with moments into a metal.", "r²SCAN can give a metal moments that are too large, or that the real one lacks, and can choose the wrong order."], "caution": "Some of these results are doubtful; see the notes after them.", "values": {"mean_surface_energy_J_per_m2": 1.16, "work_function_eV": [3.02, 3.37], "mean_tensile_surface_stress_averaged_over_directions_N_per_m": 0.2, "outer_atoms_move_out_from_slab_middle_A": [{"O": -0.29}, {"O": -0.28}]}, "structure": {"cell": {"a": 7.844, "b": 7.836, "c": 7.837}, "sites": [["Sr", "4c", 0.2375, 0, 0], ["Sr", "4c", 0.2406, 0, 0.4981], ["Ti", "4d", 0, 0.2473, 0.7483], ["Ti", "4e", 0.5, 0.2374, 0.2489], ["O", "2a", 0, 0, 0.2529], ["O", "2a", 0, 0, 0.7414], ["O", "2b", 0.5, 0, 0.2134], ["O", "4d", 0, 0.2438, 0.9977], ["O", "4e", 0.5, 0.2259, 0.4942], ["O", "8f", 0.2539, 0.2398, 0.7476]], "relaxed_in": "r²SCAN", "starting_structure": "a calculated one from the Open Quantum Materials Database", "slab": {"atoms": 38, "thickness_A": 11.1, "surface_cell": {"a": 5.54, "b": 7.84, "gamma": 90.0}}}, "ground_state": {"method": "r²SCAN", "program": "dft", "energy_above_hull_meV_per_atom": 36, "magnetic_order": "ferromagnetic", "kind_of_order_is_decided_in_this_method": false}, "notes_on_the_results": {"notes": ["In r²SCAN+U (U = 1.4 eV on Ti) the crystal is a metal. Here it's relaxed and cut without the U, which our slabs keep only for closed shells, or for magnets with a clear gap. The slab's d or f electrons may still have settled in other orbitals than the crystal's, which isn't checked directly.", "Another cut of this face gives 1.21 J/m², as the mean of its two sides.", "The remaining notes are on the crystal's structure and ground state.", "The crystal's relaxation began in space group P1 with 19 atoms in the primitive cell, and ended within 0.03 Å of the higher symmetry of space group Amm2.", "The magnetic order is undecided, since the lowest states are too close to rank with confidence."]}, "run_times": {"this_property": ["The learned potential PET-OMat, first guess at the structure, which DFT may not use (19 atoms): 15 s on 4 vCPUs (AMD EPYC).", "The learned potential PET-OMat, screening and relaxations of candidate slabs, 3 runs (at most 96 atoms): from 2.6 min (1 face) to 8.5 min (12 faces) on 16 vCPUs (AMD EPYC), summing to 14 min.", "r²SCAN relaxation in a fixed cell, 6 runs (spin-polarised, cell with vacuum): from 2.1 min (38 atoms, 35 k-points, 6 steps) to 7.5 min (76 atoms, 21 k-points, 6 steps) on 16 vCPUs (AMD EPYC), summing to 28 min.", "r²SCAN single point, 10 runs (spin-polarised): from 82 s (19 atoms, 900 k-points) to 8.8 min (76 atoms, 40 k-points, cell with vacuum) on 16 vCPUs (AMD EPYC), summing to 45 min.", "Together these used 23 vCPU-hours.", "These runs were for 6 cuts of its faces together."]}}